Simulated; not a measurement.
{"formula": "CsMgPS4", "space_group": "P2_1/m", "property": "spin–orbit splittings at the band edges", "method": {"name": "r²SCAN with spin–orbit coupling", "program": "dft", "known_error": "In our tests on 11 semiconductors with no atom heavier than tellurium, r²SCAN's split-off energies were typically 5% under the measured ones (in Carrier and Wei, arXiv:cond-mat/0403409), while its gaps are usually too narrow, and its spin splittings have had only one test against measurement (Sakano et al., arXiv:1205.3005)."}, "notes": ["The bands, and so the gap, were made self-consistent with spin–orbit coupling, with no atom moved.", "The crystal has an inversion, which with time reversal keeps every level twofold, so no band's spins are split.", "The remaining notes are on the crystal's structure and ground state.", "The gap in r²SCAN+rVV10 is typically 20 to 30% too narrow, by our tests."], "structure": {"cell": {"a": 6.054, "b": 6.691, "c": 9.142, "beta": 108.89}, "sites": [["Cs", "2e", 0.2391, 0.25, 0.4372], ["Mg", "2e", 0.2717, 0.25, 0.9546], ["P", "2e", 0.7096, 0.25, 0.8426], ["S", "2e", 0.8994, 0.25, 0.6953], ["S", "2e", 0.9353, 0.25, 0.0612], ["S", "4f", 0.4878, 0.0083, 0.8094]], "relaxed_in": "r²SCAN+rVV10", "starting_structure": "a calculated one from the Alexandria database"}, "values": {"r²SCAN_gap_without_the_coupling_eV": 2.84, "r²SCAN_gap_with_the_coupling_eV": 2.84, "valence_top_at": "Γ", "conduction_bottom_at": "Γ", "valence_spin_splitting_meV": 0, "valence_spin_splitting_coefficient_α_eV_Å": 0, "conduction_spin_splitting_meV": 0, "conduction_spin_splitting_coefficient_α_eV_Å": 0}, "ground_state": {"method": "r²SCAN+rVV10", "program": "dft", "energy_above_hull_meV_per_atom": 18, "magnetic_order": "none"}, "notes_on_the_results": {"notes": ["Without the coupling, neither edge is a threefold level that lies clear of the other bands, so no split-off energy is given."]}, "run_times": {"this_property": ["r²SCAN single point (14 atoms, 24 k-points): 8 s on 4 vCPUs (Intel Xeon).", "r²SCAN single point (14 atoms, 120 k-points): 4 s on 16 vCPUs (AMD EPYC).", "r²SCAN single point with band energies (14 atoms, 24 k-points, bands at 86 k-points): 10 s on 16 vCPUs (Intel Xeon).", "r²SCAN single point with band energies (14 atoms, 24 k-points, bands at 5 k-points): 12 s on 4 vCPUs (Intel Xeon).", "r²SCAN+SOC single point with band energies (14 atoms, 24 k-points, with a search for the band edges over many further k-points): 15 s on 16 vCPUs (Intel Xeon).", "Together these used 9.1 vCPU-minutes."]}}